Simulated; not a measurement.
{"formula": "MgPb2As2", "space_group": "Cmc2_1", "property": "electric field gradients and quadrupole couplings", "method": {"name": "r²SCAN+rVV10", "program": "dft", "known_error": "In our tests on 74 crystals, 83 quadrupole couplings of various elements lay typically 10% from the measured ones, and within 25% four times in five, though small ones can be far off."}, "notes": ["The gradients are for atoms at rest. Vzz is the tensor's principal value of largest size. A coupling is the size of eQVzz/h, for the isotope's tabulated quadrupole moment Q (Stone, IAEA, INDC(NDS)-0833, 2021). A site's number counts its element's sites in the structure's order.", "Spin–orbit coupling is left out, which can move the gradients at and beside Pb. In our tests it moved some heavy elements' by next to nothing, and Bi's in Bi₂Se₃ by over half.", "We haven't compared a gradient at Pb1 and Pb2 with measurement, so the known error doesn't cover it.", "The remaining notes are on the crystal's structure and ground state.", "Without spin–orbit coupling, the gap in r²SCAN+rVV10 of a compound of Pb, Bi or Po can be far wider than the real one, as it is in PbTe and Bi₂Te₃.", "With spin–orbit coupling a gap in r²SCAN+rVV10 is usually too narrow, so it needn't be nearer the real one than the gap without."], "caution": "The crystal's structure or ground state is in some doubt; see the notes after the results.", "structure": {"cell": {"a": 4.261, "b": 14.997, "c": 8.491}, "sites": [["Mg", "4a", 0, 0.097, 0], ["Pb", "4a", 0, 0.3224, 0.1834], ["Pb", "4a", 0, 0.4125, 0.8258], ["As", "4a", 0, 0.0255, 0.719], ["As", "4a", 0, 0.2988, 0.5485]], "relaxed_in": "r²SCAN+rVV10", "starting_structure": "a calculated one from the Open Quantum Materials Database"}, "values": {"sites": {"Mg": {"Vzz_1e21_V_per_m2": -0.39, "asymmetry": 0.65, "isotope": "25Mg", "quadrupole_coupling_size_MHz": 1.86, "highest_NQR_line_MHz": 0.52}, "Pb1": {"Vzz_1e21_V_per_m2": 3.91, "asymmetry": 0.21}, "Pb2": {"Vzz_1e21_V_per_m2": -13.8, "asymmetry": 0.65}, "As1": {"Vzz_1e21_V_per_m2": -15.1, "asymmetry": 0.22, "Vzz_axis": "towards a neighbouring Mg", "isotope": "75As", "quadrupole_coupling_size_MHz": 113, "highest_NQR_line_MHz": 57.2}, "As2": {"Vzz_1e21_V_per_m2": 12.1, "asymmetry": 0.32, "Vzz_axis": "at 87° to its shortest bond (to Mg)", "isotope": "75As", "quadrupole_coupling_size_MHz": 91.0, "highest_NQR_line_MHz": 46.3}}}, "ground_state": {"method": "r²SCAN+rVV10", "program": "dft", "energy_above_hull_meV_per_atom": 55, "magnetic_order": "none"}, "notes_on_the_results": {"notes": ["By Löwdin's projections, As1's p orbital along the axis of Vzz holds 1.63 electrons, and the two across it 1.24 each on average; As2's p orbital along the axis of Vzz holds 1.20 electrons, and the two across it 1.45 each on average. These counts move charge from anions to cations, so they compare only between sites with like neighbours, and to about 0.03 electron. In our tests such counts followed large changes of a gradient, but not always those of about 10%.", "The remaining notes are on the crystal's structure and ground state.", "The crystal's relaxation moved far from the starting structure.", "Spin–orbit coupling takes the ground state's density of states at the Fermi level from 0.00 to 0.03 per eV per atom."]}, "run_times": {"this_property": ["r²SCAN+rVV10 single point with electric field gradients (10 atoms, 144 k-points): 34 s on 4 vCPUs (Intel Xeon).", "r²SCAN+rVV10 single point (10 atoms, 144 k-points): 87 s on 4 vCPUs (Intel Xeon).", "Together these used 8.1 vCPU-minutes."]}}